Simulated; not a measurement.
{"what": "the Zr 3d XPS line, atom by atom", "series": ["the Zr 3d line in this stack, by the atom's bonds and depth, with typical atoms of the commonest and the most unlike bondings"], "stack": "orthorhombic Hf₀.₅Zr₀.₅O₂ between TiN(111) electrodes", "model": "The clean cell has 356 atoms and an area of 160 Å², with sides of 15.2 and 10.5 Å. It repeats the electrode and the oxide with no vacuum, so it's a shorted capacitor with two interfaces, whose outer planes of metal are 17.9 Å apart. The electrode is 7 atomic planes of rock-salt TiN(111), ending in Ti. It's strained by +1.6% and +1.3% in the plane, to fit the oxide, which has r²SCAN's lattice. The oxide has its exact formula, with no further oxygen for the electrode. Its interior is polarised across the layers, from interface 2 towards interface 1, and its planes of Hf and Zr alternate. From interface 1 to 2, its planes of 12 cations have 12, 24, 24, 24, 24, 24 and 12 O atoms before, between and after them. The learned potential PET-MAD annealed its faces from 2200 K, with springs that kept the electrode whole and the layers from mixing. r²SCAN took the lowest of 3 such stacks, tried 28 local disturbances on it (none of the last round lowered it by over 0.06 eV), and relaxed its atoms and period. It is one model, and a real interface has many structures.", "method": "XPS binding energies by ΔSCF in VASP 6.6.1, with plane waves to 420 eV and PAW potentials, in the meta-GGA r²SCAN, the meta-GGA LAK and the GGA PBEsol, each self-consistent. A binding energy is the total energy with one core electron taken from one atom, less the ground state's, with the atoms held. The valence electrons relax about the hole. The hole is spherical and has no spin, and the other core electrons are frozen, so there are no multiplets, spin–orbit splittings, satellites or widths. The structures were relaxed beforehand in our DFT code's r²SCAN. The runs have the one k-point (¼, ¼, 0), 0.2 eV of Gaussian smearing and no spin. The electron goes to the Fermi level, so the cell stays neutral. The hole's periodic images are removed by this study's own model of a Gaussian charge between grounded plates, with the oxide's calculated optical permittivity. The metal's electrons screen the hole, partly on its own atom, whose gain is counted in the bands within about 1 eV of the Fermi level. Holes are made only in the metal and within about 5.5 Å of it, since in so small a cell a further one and its images can pull the oxide's conduction band down to the Fermi level. The PAW files are Hf_sv_GW, N, O, Ti_sv and Zr_sv. Where mixing didn't settle, a run went on by direct minimisation, and any error from FEXCP is that first try's.", "known_errors": "Against measurements, this study's HSE06 values (r²SCAN's at metals) were off on average by 0.32 eV (28.4%) in 55 shifts of atoms at interfaces or defects (with the right sign in 50 of the 51 of 0.3 eV or more), 0.33 eV (12.1%) in 16 shifts between layers (with the right sign in 16 of the 16 of 0.3 eV or more) and 0.42 eV (42% of a typical shift of 1 eV) in 38 lines counted from another element's or from a metal's Fermi level. Our marks are 25% with nine right signs in ten for each of the first two groups, and 0.5 eV for the third. By those, the first misses. Without GeO₂'s values, whose miss led us to change Ge's PAW file, the first group was 0.29 eV (26.6%) off, and the first misses. 49 more measured values have no calculated one. A measured peak's assignment to a bonding is itself often inferred, and some were measured on another shell, as Ga's and Ge's 3d. As a test of the frozen core, HSE06's shifts between gas molecules were set against all-electron ΔSCF in PySCF: Zr 3d was, in one shift, 0.09 eV (4%) too large. The oxide's binding energies include this model's interface dipole, and are probably too high: against 18 measurements, such stacks' barriers for electrons in our DFT code's HSE06 were 0.8 eV off on average (25%) with oxidised interfaces and 1.3 eV (42%) with stoichiometric ones, mostly too low. In r²SCAN, in two stacks on Ru, a 4 × 4 mesh of k-points lowered the metal's line by 0.12 to 0.13 eV, which can be most of a metal atom's shift, and six of the oxide's by up to 0.06 eV (6% of a shift of 1 eV). In four stacks, twice the area moved eight of the oxide's lines by −0.07 to +0.12 eV. It raised most those whose hole draws part of an electron into the oxide, as happens where the barrier is low. ", "notes": ["No value is given where the hole and its periodic images pull an empty level of the oxide down to the Fermi level, and so draw electrons from the metal, which sudden photoemission need not do. That is so in r²SCAN, LAK and PBEsol for Zr302, Zr298 and Zr308.", "A hole within 3.5 Å of the metal can take much of an electron from it. Its value is then that of this well-screened state, which lies up to about 1 eV under the poorly screened one, may hold only part of the line's intensity, and doesn't count in a mean line. That is so in r²SCAN, LAK and PBEsol for Zr157, Zr154, Zr163, Zr164 and Zr153.", "With spin, our DFT code's r²SCAN gives some of the clean stack's atoms moments of up to 0.3 μB, which these runs lack."], "conventions": "A shift is positive where the binding energy is higher, and counts from a layer's mean line in the clean stack: Zr 3d from that of the orthorhombic Hf₀.₅Zr₀.₅O₂. A mean line is that of the layer's regular inner atoms, with their mean initial state and the mean screening of up to three of them. In the oxide they are those 3 to 5.5 Å from the metal, which screens them more than it would a thick film, and so unevenly that this zero is uncertain by a few tenths of an eV. A shift's initial-state part is that of the core's Kohn–Sham level in the ground state, and its final-state part is the rest, which comes from how the hole is screened. Each binding energy is calculated as a difference from the same line in a gas. A shift uses no measured value. Bader charges are our DFT code's, in r²SCAN, without the hole. Atoms keep their numbers in the clean stack. A depth counts from the plane that divides two layers, which an interface's own atoms can lie on either side of.", "mean_lines": [{"line": "Zr 3d", "layer": "orthorhombic Hf₀.₅Zr₀.₅O₂", "inner_atoms": 12, "of_which_a_hole_counts_in_the_mean": 0, "shift_eV": "the zero", "standard_deviation_of_their_initial_state_shifts_in_PBEsol_eV": 0.06}], "atoms_with_a_hole": [{"atom": "Zr157", "place": "2.5 Å into the orthorhombic Hf₀.₅Zr₀.₅O₂ from the electrode's outer plane at interface 1", "bonds_angstrom": {"O173": 2.133, "O146": 2.164, "O175": 2.213, "O147": 2.261, "O181": 2.367, "O184": 2.416}, "bader_charge": 1.82, "Zr 3d binding energy from the Fermi level, less that of gaseous ZrF₄ from the vacuum, eV": {"r²SCAN": -10.37, "LAK": -10.38, "PBEsol": -10.12}, "its_gain_of_electrons_with_the_hole_in_r²SCAN": 0.96}, {"atom": "Zr154", "place": "2.5 Å into the orthorhombic Hf₀.₅Zr₀.₅O₂ from the electrode's outer plane at interface 1", "bonds_angstrom": {"O165": 2.194, "O150": 2.217, "O178": 2.229, "O168": 2.305, "Ti126": 2.973}, "bader_charge": 1.2, "Zr 3d binding energy from the Fermi level, less that of gaseous ZrF₄ from the vacuum, eV": {"r²SCAN": -11.39, "LAK": -11.38, "PBEsol": -11.07}, "its_gain_of_electrons_with_the_hole_in_r²SCAN": 0.85}, {"atom": "Zr163", "place": "2.5 Å into the orthorhombic Hf₀.₅Zr₀.₅O₂ from the electrode's outer plane at interface 1", "bonds_angstrom": {"O149": 2.104, "O152": 2.119, "O165": 2.121, "O170": 2.186, "O187": 2.289}, "bader_charge": 1.86, "Zr 3d binding energy from the Fermi level, less that of gaseous ZrF₄ from the vacuum, eV": {"r²SCAN": -10.83, "LAK": -10.77, "PBEsol": -10.61}, "its_gain_of_electrons_with_the_hole_in_r²SCAN": 0.86}, {"atom": "Zr164", "place": "2.7 Å into the orthorhombic Hf₀.₅Zr₀.₅O₂ from the electrode's outer plane at interface 1", "bonds_angstrom": {"O176": 2.077, "O188": 2.151, "O173": 2.201, "O187": 2.269, "O151": 2.719, "Ti140": 2.958, "Ti139": 3.437, "Ti123": 3.482}, "bader_charge": 1.69, "Zr 3d binding energy from the Fermi level, less that of gaseous ZrF₄ from the vacuum, eV": {"r²SCAN": -10.15, "LAK": -10.14, "PBEsol": -9.95}, "its_gain_of_electrons_with_the_hole_in_r²SCAN": 1.08}, {"atom": "Zr153", "place": "2.7 Å into the orthorhombic Hf₀.₅Zr₀.₅O₂ from the electrode's outer plane at interface 1", "bonds_angstrom": {"O143": 2.031, "O177": 2.134, "O180": 2.215, "O169": 2.304, "O172": 2.389, "Ti125": 3.627}, "bader_charge": 1.75, "Zr 3d binding energy from the Fermi level, less that of gaseous ZrF₄ from the vacuum, eV": {"r²SCAN": -10.43, "LAK": -10.4, "PBEsol": -10.22}, "its_gain_of_electrons_with_the_hole_in_r²SCAN": 0.93}, {"atom": "Zr302", "place": "5.3 Å into the orthorhombic Hf₀.₅Zr₀.₅O₂ from the electrode's outer plane at interface 2", "bonds_angstrom": {"O290": 2.023, "O326": 2.086, "O276": 2.128, "O316": 2.203, "O289": 2.206, "O279": 2.278, "O311": 2.358}, "bader_charge": 2.68}, {"atom": "Zr308", "place": "5.3 Å into the orthorhombic Hf₀.₅Zr₀.₅O₂ from the electrode's outer plane at interface 2", "bonds_angstrom": {"O296": 2.021, "O332": 2.105, "O282": 2.132, "O320": 2.137, "O295": 2.173, "O284": 2.289, "O317": 2.364}, "bader_charge": 2.69}, {"atom": "Zr298", "place": "5.2 Å into the orthorhombic Hf₀.₅Zr₀.₅O₂ from the electrode's outer plane at interface 2", "bonds_angstrom": {"O286": 2.013, "O312": 2.121, "O322": 2.123, "O273": 2.134, "O285": 2.203, "O275": 2.339, "O321": 2.493, "O309": 2.533}, "bader_charge": 2.69}], "PBEsol's initial-state shifts of all the Zr atoms, with no hole": [{"layer": "orthorhombic Hf₀.₅Zr₀.₅O₂", "bonded_to": "five O", "atoms": 3, "mean_eV": -1.55, "range_eV": [-1.63, -1.45]}, {"layer": "orthorhombic Hf₀.₅Zr₀.₅O₂", "bonded_to": "six O", "atoms": 4, "mean_eV": -0.8, "range_eV": [-1.05, -0.26]}, {"layer": "orthorhombic Hf₀.₅Zr₀.₅O₂", "bonded_to": "seven O", "atoms": 23, "mean_eV": -0.03, "range_eV": [-0.21, 0.15]}, {"layer": "orthorhombic Hf₀.₅Zr₀.₅O₂", "bonded_to": "eight O", "atoms": 2, "mean_eV": 0.02, "range_eV": [0.0, 0.03]}, {"layer": "orthorhombic Hf₀.₅Zr₀.₅O₂", "bonded_to": "five O and one Ti", "atoms": 1, "mean_eV": -1.07}, {"layer": "orthorhombic Hf₀.₅Zr₀.₅O₂", "bonded_to": "five O and three Ti", "atoms": 2, "mean_eV": -0.56, "range_eV": [-0.59, -0.54]}, {"layer": "orthorhombic Hf₀.₅Zr₀.₅O₂", "bonded_to": "four O and one Ti", "atoms": 1, "mean_eV": -1.9}], "median minutes for one hole on 32 CPUs, with each functional starting from the last one's orbitals": {"PBEsol": 21.2, "r²SCAN": 28.0, "LAK": 32.5}, "run_times": ["single points of the ground state in VASP, in PBEsol, then r²SCAN, then LAK (356 atoms): 5,286 s on 32 vCPUs (AMD EPYC).", "single points with a core hole in VASP, in PBEsol, then r²SCAN, then LAK, 8 runs (356 atoms): 3,517 to 8,240 s each on 32 vCPUs (AMD EPYC, Intel Xeon)."]}